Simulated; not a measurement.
{"formula": "SrC2", "space_group": "I4/mmm", "property": "relaxed structure and ground state", "method": {"name": "r²SCAN+D3", "program": "dft", "in_general": "The crystal is relaxed with density functional theory in a plane-wave PAW code, using r²SCAN+D3, with spin. That is r²SCAN, a meta-GGA functional, with the D3(BJ) correction for dispersion forces. DFT starts from a learned potential's guess (PET-MAD or PET-OMat) where that lies near the starting structure, and from the starting structure too where the guess goes far. A few collinear magnetic orders are tried wherever a moment survives, and the relaxation keeps the starting symmetry unless such an order lowers it. All this is at 0 K, for perfectly ordered crystals, without zero-point energy, spin–orbit coupling or a Hubbard U. D3 adds an attraction between pairs of atoms, whose strength goes by their elements and their numbers of neighbours. It is used with Becke–Johnson damping and without its three-body term. D4 has one, but its pair terms differ too, since they depend on charges and have other fitted numbers. In the binding between layers, chains or molecules, that difference outweighed the triples in about half of 38 crystals that we compared. For some elements the pairs' strength can change abruptly with the number of neighbours, which put steps of up to 75 meV per atom in the energies of their measured crystals as we scaled the cells. Such steps turned up with Cr, Mn, Fe, Co, Ni, Ge, Mo, Tc, Ru, Pd, In, Sn, W, Re, Tl and Pb, though seldom with some of them."}, "structure": {"cell": {"a": 4.079, "c": 6.786}, "sites": [["Sr", "2a", 0, 0, 0], ["C", "4e", 0, 0, 0.4077]], "relaxed_in": "r²SCAN+D3", "starting_structure": "a calculated one from the Materials Project", "before_relaxation": {"space_group": "I4/mmm", "cell": {"a": 4.098, "c": 6.813}, "sites": [["Sr", "2a", 0, 0, 0], ["C", "4e", 0, 0, 0.4079]]}}, "values": {"volume_Å3_per_atom": 18.82, "density_g_per_cm3": 3.28, "formation_energy_eV_per_atom": -0.137, "band_gap_eV": 1.96, "least_direct_gap_eV": 2.77, "magnetic_order": "none"}, "notes_on_the_results": {"notes": ["Relaxed SrC₂: space group I4/mmm, 3 atoms in the primitive cell, 18.82 Å³ per atom, 3.28 g/cm³", "Neighbours: Sr has 10 C (2 at 2.77 and 8 at 2.95 Å). C has 1 C at 1.25 Å and 5 Sr (1 at 2.77 and 4 at 2.95 Å).", "Formation energy: −0.137 eV per atom, from fcc Sr (space group Fm-3m, ferromagnetic in r²SCAN+D3, unlike the real metal; the moments lower it by about 8 meV per atom) and graphite (space group P6_3/mmc).", "Magnetism: no moments survive from a start with parallel spins.", "Band gap (r²SCAN+D3): 1.96 eV, indirect, from a point near k = (0.02, 0, 0.79) to the zone-boundary point k = (0.5, 0.5, 0). The least direct gap is 2.77 eV, at the zone-boundary point k = (0.5, 0.5, 0). Here k is in the reciprocal axes of the conventional cell."]}, "run_times": {"this_calculation": ["r²SCAN+D3 single point, 2 runs (3 atoms): 4 s (9×9×9 k-mesh) and 5 s (144 k-points, spin-polarised) on 4 vCPUs (Intel Xeon).", "r²SCAN+D3 relaxation (3 atoms, 144 k-points, 5 steps): 5 s on 4 vCPUs (Intel Xeon).", "r²SCAN+D3 single point with band energies, 3 runs (3 atoms, 200 k-points): from 2 s (bands at 16 k-points) to 4 s (bands at 102 k-points) on 4 vCPUs (Intel Xeon), summing to 8 s.", "s-dftd3, D3 dispersion energies at several volumes (3 atoms): 2 s on 4 vCPUs (AMD EPYC).", "Together these used 96 vCPU-seconds."]}}